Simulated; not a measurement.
{"formula": "Be3Mn4Si3O12S", "space_group": "P-43n", "property": "the elastic constants, and the bulk, shear and Young's moduli", "method": {"name": "small strains, starting from the crystal as relaxed in BEEF-vdW", "program": "VASP 6.6.1", "run_in": "BEEF-vdW", "as_run": ["VASP strained the relaxed crystal, in BEEF-vdW."], "in_general": "The cell is strained slightly along each independent direction, its atoms are relaxed, and the elastic constants are read from the stresses, in the ground state's own method and magnetic order. The moduli are Hill's means for a dense polycrystal at 0 K. They say how a perfect crystal gives at first, and nothing of when it yields or breaks. Our DFT code, VASP or ABINIT gives the forces and stresses, and our own scripts fit the constants to them. Outside our DFT code they also relax the atoms, and they correct VASP's stress for its cutoff."}, "notes": ["VASP strained the relaxed crystal, in BEEF-vdW."], "values": {"bulk_modulus_in_GPa": 109, "shear_modulus_in_GPa": 46, "Young's_modulus_in_GPa": 120}, "structure": {"cell": {"a": 8.351}, "sites": [["Be", "6c", 0.25, 0.5, 0], ["Mn", "8e", 0.168, 0.168, 0.168], ["Si", "6d", 0.25, 0, 0.5], ["O", "24i", 0.0851, 0.3602, 0.6409], ["S", "2a", 0, 0, 0]], "relaxed_in": "BEEF-vdW", "starting_structure": "a calculated one from the Materials Project"}, "notes_on_the_results": {"notes": ["Elastic constants in GPa (atoms relaxed under strains of about 1%, averaged over magnetic domains): C₁₁ = 158, C₁₂ = 84.1, C₄₄ = 52.5.", "A polycrystal, by Hill's mean: bulk modulus 109 GPa, shear modulus 45.7 GPa, Young's modulus 120 GPa, Poisson's ratio 0.32."]}, "run_times": {"this_calculation": ["The learned potential PET-OMat, finite-difference Hessian to precondition DFT's relaxation, 5 runs (46 atoms): 13 to 21 s each on 4 vCPUs (AMD EPYC), summing to 87 s.", "VASP, BEEF-vdW relaxation in a fixed cell for the elastic constants, 5 runs (46 atoms, 36 k-points, spin-polarised): from 35 min (5 steps) to 82 min (7 steps) on 32 vCPUs, summing to 4.1 h.", "Together these used 131 vCPU-hours."]}}